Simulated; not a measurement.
{"formula": "BaAg2Sb2", "space_group": "P4/nmm", "property": "plasma frequency and Fermi velocity", "method": {"name": "r²SCAN+rVV10", "program": "The DFT code and BoltzTraP2 26.3.1", "known_error": "In our tests on 28 metals, its plasma frequencies missed the measured ones by 13% in the median and were mostly too high, most of all in the magnets Fe and FeSn, at 1.7 and 2.6 times the measured."}, "notes": ["BoltzTraP2 interpolated the bands from 1260 irreducible k-points. The sums over the Fermi surface are at 300 K, without spin–orbit coupling. The plasma frequency is Drude's, unscreened. All electrons are taken to have one mean free path λ, which isn't calculated. Correlations that make electrons heavier are left out."], "structure": {"origin_choice": 2, "cell": {"a": 4.809, "c": 11.583}, "sites": [["Ba", "2c", 0.25, 0.25, 0.2426], ["Ag", "2a", 0.75, 0.25, 0], ["Ag", "2c", 0.25, 0.25, 0.6335], ["Sb", "2b", 0.75, 0.25, 0.5], ["Sb", "2c", 0.25, 0.25, 0.8684]], "relaxed_in": "r²SCAN+rVV10", "starting_structure": "a calculated one from the Open Quantum Materials Database"}, "values": {"plasma_frequency_eV": 4.2, "rms_fermi_velocity_1e5_m_per_s": 7.37, "resistivity_times_mean_free_path_1e-16_ohm_m2": 22.2, "lowest_plasma_frequency_eV": 2.06, "highest_plasma_frequency_eV": 4.93, "resistivity_times_mean_free_path_along_best_axis_1e-16_ohm_m2": 16.7, "resistivity_times_mean_free_path_along_worst_axis_1e-16_ohm_m2": 66.5}, "ground_state": {"method": "r²SCAN+rVV10", "program": "dft", "energy_above_hull_meV_per_atom": 6, "magnetic_order": "none"}, "notes_on_the_results": {"notes": ["The plasma frequency is 4.93 eV in the ab plane and 2.06 along c, with a root mean square of 4.20. On their own k-mesh, these sums have 0.33 states per eV and atom at the Fermi level.", "The resistivity times λ is 16.7 × 10⁻¹⁶ Ω m² in the ab plane and 66.5 along c, with a harmonic mean of 22.2.", "The remaining notes are on the crystal's structure and ground state.", "The crystal lies 6 meV per atom above another structure of this formula, one from our own calculations in space group C2/m."]}, "run_times": {"this_property": ["r²SCAN+rVV10 single point with band energies, 10 runs (10 atoms, 192 k-points): from 9 s (bands at 40 k-points) to 33 s (bands at 320 k-points) on 16 vCPUs (AMD EPYC), summing to 3.6 min.", "BoltzTraP2, band interpolation and Boltzmann transport, 5 runs (10 atoms, 6 bands): from 6 s (90 irreducible k-points) to 17 s (1,260 irreducible k-points) on 4 vCPUs (AMD EPYC), summing to 43 s.", "Together these used 60 vCPU-minutes."]}}